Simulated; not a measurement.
{"formula": "GaSb", "space_group": "R-3m", "property": "refractive index and optical absorption", "method": {"name": "r²SCAN+rVV10 by independent particles, moved to HSE06's gap, without excitons, local fields, phonons or spin–orbit coupling", "program": "dft", "known_error": "In our tests on 54 crystals with direct gaps over 1.2 eV, it missed the refractive index measured below the gap by 3% on average, while Abbe numbers were about a quarter too high, and absorption near the edge was often only half the measured."}, "notes": ["Local fields, which are strong in a molecule or a molecular ion, would lower the index most along its bonds, and can halve the birefringence. If p, d or f levels of Sb form a band edge, spin–orbit coupling mixes them, which can shrink the spread between polarisations.", "The remaining notes are on the crystal's structure and ground state.", "With spin–orbit coupling a gap in r²SCAN+rVV10 is usually too narrow, so it needn't be nearer the real one than the gap without."], "caution": "Some of these results are doubtful; see the notes after them.", "structure": {"cell": {"a": 4.325, "c": 21.233}, "sites": [["Ga", "6c", 0, 0, 0.0577], ["Sb", "6c", 0, 0, 0.4335]], "relaxed_in": "r²SCAN+rVV10", "starting_structure": "a calculated one from the Alexandria database"}, "values": {"refractive_index_at_long_wavelengths": 3.94, "electronic_permittivity": 15.6, "refractive_index_at_589_nm": 4.71, "refractive_index_at_589_nm_by_polarisation": {"across c": 4.88, "along c": 4.45}, "birefringence_at_long_wavelengths": 0.428, "birefringence_at_589_nm": 0.422, "abbe_number": null, "onset_of_direct_absorption_at_1_per_μm_eV": 0.88, "onset_above_band_gap_eV": 0.36, "onset_of_direct_absorption_at_10_per_μm_eV": 1.68, "direct_absorption_at_589_nm_per_μm": 44, "efficiency_of_an_ideal_solar_cell_0.5_μm_thick_by_direct_absorption_percent": 11.7}, "measured": ["Measured on GaSb (F-43m): electronic permittivity 14 (300 K).", "Measured on GaSb (F-43m): electronic permittivity 14.4 (table mostly at 300 K).", "Measured on GaSb (cubic, F-43m): electronic permittivity 14.44 (298 K).", "Measured on GaSb (zincblende, F-43m): refractive index 3.82 (298 K).", "Measured on GaSb (F-43m): refractive index 3.82 (at the band-gap energy).", "Measured on GaSb (zinc blende, F-43m): refractive index 4 (at 1700 nm, close to bandgap wavelength).", "Measured on GaSb (F-43m): refractive index 3.8 (optical region).", "Measured on GaSb (F-43m): refractive index 3.843 (at 10600 nm).", "Measured on GaSb (F-43m): refractive index 3.74 (long-wavelength limit, n infinity).", "Measured on GaSb (F-43m): refractive index 4 (at 1700 nm)."], "ground_state": {"method": "r²SCAN+rVV10", "program": "dft", "energy_above_hull_meV_per_atom": 84, "magnetic_order": "none"}, "notes_on_the_results": {"notes": ["Every transition is moved up by 0.37 eV, which makes the least direct gap 0.82 eV, as in HSE06. The band gap in HSE06 is 0.52 eV, and without phonons nothing is absorbed between the two.", "The transition across r²SCAN+rVV10's least direct gap, at Γ, is allowed: its Kane energy 2|p|²/m is 10.91 eV, as a mean over polarisations (16 across c and 0.00 along c). That is summed over the 2 transitions within about 0.03 eV of the lowest.", "Some polarisation reaches 1 per μm at 0.85 eV, and at 1.02 eV all of them do, a spread of 0.17 eV. By axis, it is first reached at 0.85 eV across c and 1.02 eV along c.", "Up to 8 eV, the mean ε₂, smoothed by 0.1 eV, has peaks of 18 at 2.1 eV, 19 at 3.3 eV and 21 at 4.2 eV.", "Light of 589 nm lies above the direct gap, so the index there is the real part of a complex one, which we haven't tested and which can change fast with the wavelength. The mean index doesn't rise from 656 nm to 486, where it is 5.33 and 3.80, so it has no Abbe number.", "Sunlight (AM1.5G) offers 66.3 mA/cm² above the band gap of 0.52 eV, of which a film 500 nm thick on a mirror, with no reflection at its front, absorbs 50.7 by direct transitions. With only the radiative loss of a perfect absorber with that gap, a film's efficiency would be 11.7%.", "Spin–orbit coupling, which is left out, narrows the least direct gap by 0.24 eV, and may move the onsets by as much. A solar cell's efficiency could be far from this one.", "The onsets share the error of HSE06's gap. In our tests on 27 semiconductors to which it gave under 1 eV, HSE06 missed the measured gap by 0.2 eV on average.", "The remaining notes are on the crystal's structure and ground state.", "The crystal lies 84 meV per atom above another structure of this formula, one from the Materials Project in space group F-43m.", "In r²SCAN+rVV10, a gap as narrow as this crystal's is often half the real one, or less."]}, "run_times": {"this_property": ["HSE06 single point with band energies, 2 runs (4 atoms, 196 k-points): 18 s (bands at 3 k-points) and 21 s (bands at 5 k-points) on 16 vCPUs (AMD EPYC).", "r²SCAN+rVV10 single point with independent-particle optics (4 atoms, 256 k-points, 50 bands, k·p interpolation between the k-points): 22 s on 4 vCPUs (AMD EPYC).", "r²SCAN+rVV10 single point with independent-particle optics (4 atoms, 256 k-points, 1 k-point for the optics, 6 empty bands): 10 s on 4 vCPUs (AMD EPYC).", "Together these used 13 vCPU-minutes."]}}